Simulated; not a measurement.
{"formula": "Sc5Ir4Cu", "space_group": "P4/mmm", "property": "Mössbauer parameters", "of": {"nucleus": "193Ir"}, "method": {"name": "r²SCAN", "program": "dft", "known_error": "These runs use's own PAW data, which differ from the ground state's."}, "notes": ["Spin–orbit coupling is left out, which can move the gradients at and beside Ir. In our tests it moved some heavy elements' by next to nothing, and Bi's in Bi₂Se₃ by over half."], "values": {"sites": {"Ir1": {"isomer_shift_mm_per_s": 1.2, "quadrupole_splitting_mm_per_s": 0.99, "Vzz_1e21_V_per_m2": 6.4, "asymmetry": 0, "Vzz_axis": "along c"}, "Ir2": {"isomer_shift_mm_per_s": 1.33, "quadrupole_splitting_mm_per_s": 0.88, "Vzz_1e21_V_per_m2": 5.69, "asymmetry": 0, "Vzz_axis": "along c"}}, "mean_isomer_shift_mm_per_s": 1.27}, "structure": {"cell": {"a": 3.174, "c": 16.556}, "sites": [["Sc", "1a", 0, 0, 0], ["Sc", "2g", 0, 0, 0.1982], ["Sc", "2g", 0, 0, 0.397], ["Ir", "2h", 0.5, 0.5, 0.0992], ["Ir", "2h", 0.5, 0.5, 0.2991], ["Cu", "1d", 0.5, 0.5, 0.5]], "relaxed_in": "r²SCAN", "starting_structure": "a calculated one from the Alexandria database"}, "ground_state": {"method": "r²SCAN", "program": "dft", "energy_above_hull_meV_per_atom": 6, "magnetic_order": "none"}, "notes_on_the_results": {"notes": ["The parameters are for atoms at rest. Velocities are for the γ ray of 73 keV. The splitting has the sign of eQVzz, for the ground level's tabulated quadrupole moment Q of +751 mb (Stone, IAEA, INDC(NDS)-0833, 2021). A site's number counts its element's sites in the structure's order.", "By Löwdin's projections in the DFT code, Ir1's d orbitals hold 8.12 electrons, and dxy + dx²−y² − (dxz + dyz)/2 − dz² is −0.04, with z along the axis of Vzz; Ir2's d orbitals hold 8.12 electrons, and dxy + dx²−y² − (dxz + dyz)/2 − dz² is −0.06, with z along the axis of Vzz. These counts move charge from anions to cations, so they compare only between sites with like neighbours, and to about 0.03 electron. A positive imbalance makes Vzz more positive, but uneven p orbitals, which aren't counted, often outweigh it.", "The isomer shift is against Ir metal, from the density at the nucleus by a straight line that is fitted to the measured shifts of 7 sites. So few sites make the known error itself unsure, and five of them are complex ions, which we calculated in salts of our own choice."]}, "run_times": {"this_property": ["r²SCAN single point with electric field gradients (10 atoms, 2,352 k-points): 2.5 min on 4 vCPUs (Intel Xeon).", "r²SCAN single point with electric field gradients on a coarser k-mesh as a check (10 atoms, 1,176 k-points): 98 s on 4 vCPUs (Intel Xeon).", "r²SCAN single point (10 atoms, 484 k-points): 28 s on 4 vCPUs (AMD EPYC).", "Together these used 19 vCPU-minutes."]}}